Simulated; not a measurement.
{"formula": "Ba4Ir6O19", "space_group": "I23", "property": "effective masses", "method": {"name": "HSE06 without spin–orbit coupling or phonons, as the bare bands' conductivity masses, averaged over each edge's carriers at 300 K", "program": "dft", "known_error": "We have no test on magnets or on bands so narrow or on so narrow a gap, and in our tests on 15 crystals without moments and with gaps over 1 eV, HSE06's electron masses were typically 10% from the measured ones, while holes' are less sure."}, "notes": ["Holes at 300 K, from the DFT code's levels in HSE06, without spin–orbit coupling, which isn't set up here for magnets. The sums are on a k-mesh of 512 points, which is filled where there are carriers. HSE06's levels were found at 421 distinct points, and give a gap of 0.94 eV.", "Spin–orbit coupling on its heavy atoms can change the masses markedly.", "The remaining notes are on the crystal's structure and ground state.", "Without a U, r²SCAN can turn an insulating oxide or halide with moments into a metal.", "The magnetic orders were compared without spin–orbit coupling, which is strong on Ir, and can change which is lowest.", "r²SCAN can give a metal moments that are too large, or that the real one lacks, and can choose the wrong order."], "caution": "Some of these results are doubtful; see the notes after them.", "structure": {"cell": {"a": 9.435}, "sites": [["Ba", "8c", 0.1544, 0.1544, 0.1544], ["Ir", "12e", 0.1597, 0.5, 0], ["O", "2a", 0, 0, 0], ["O", "12d", 0.3634, 0, 0], ["O", "24f", 0.0093, 0.2962, 0.6533]], "relaxed_in": "r²SCAN", "starting_structure": "a guess, made by putting other elements into another crystal's structure, and relaxing or resizing it with learned potentials"}, "values": {"electron_mass_mₑ": 8.1, "electron_density_of_states_mass_mₑ": 8.6, "effective_density_of_conduction_states_at_300_K_per_cm3": 6.3e+20, "hole_mass_mₑ": 7.9, "hole_density_of_states_mass_mₑ": 7.5, "effective_density_of_valence_states_at_300_K_per_cm3": 5.2e+20}, "ground_state": {"method": "r²SCAN", "program": "dft", "energy_above_hull_meV_per_atom": 0, "magnetic_order": "antiferromagnetic"}, "notes_on_the_results": {"notes": ["Electrons at 300 K, from the DFT code's levels in HSE06, without spin–orbit coupling, which isn't set up here for magnets. The sums are on a k-mesh of 1,200 points, which is filled where there are carriers. HSE06's levels were found at 1,193 distinct points, and give a gap of 0.94 eV.", "Over all their valleys, the conductivity mass is 8.11 mₑ in all directions. The density-of-states mass is 8.57 mₑ, and so the complexity factor is 1.1, which is that mass over the conductivity mass's harmonic mean in all three directions, both unrounded, to the power 3/2. Among the calculated states within 0.1 eV of the edge, the next band of its spin lies at least 0.05 eV higher at the same wavevector.", "The magnetic cell is twice as large as the crystal's primitive cell. That folds the bands, so the next band can be the same one, brought from another wavevector.", "In these bands the largest site moment is 0.77 μB, against r²SCAN's 0.43 μB. The masses are averaged over any magnetic domains, with the moments held in their order, which a real crystal may have lost at 300 K.", "Over all their valleys, the conductivity mass is 7.90 mₑ in all directions. The density-of-states mass is 7.50 mₑ, and so the complexity factor is 0.9, which is that mass over the conductivity mass's harmonic mean in all three directions, both unrounded, to the power 3/2. Among the calculated states within 0.1 eV of the edge, the next band of its spin lies at least 0.02 eV lower at the same wavevector.", "HSE06 can hold up moments and open a false gap in a compound of a 4d or 5d metal that is really a metal, as many ruthenates and molybdates are.", "Real carriers in bands so narrow often hop as small polarons, which are left out.", "The remaining notes are on the crystal's structure and ground state.", "Spin–orbit coupling takes the ground state's density of states at the Fermi level from 0.28 to 0.46 per eV per atom.", "By the formula's charges, its Ir has four 5d electrons, and in an octahedron spin–orbit coupling usually leaves such an ion with no moment (J = 0). So the real crystal may well have no moments on Ir, and no order of them. In our tests K₂OsBr₆ and Ba₂YIrO₆ kept their moments even with the coupling, though both are really non-magnetic (Warzanowski et al., doi:10.1103/PhysRevB.108.125120, 2023; and Hammerath et al., arXiv:1707.06027, 2017).", "Spin–orbit coupling takes the ground state's largest spin moment from 0.44 to 0.22 μB."]}, "run_times": {"this_property": ["HSE06 single point with band energies, 207 runs (58 atoms, 4 k-points, spin-polarised): from 16 min (bands at 7 k-points) to 38 min (bands at 8 k-points) on 32 vCPUs, summing to 87 h.", "PBEsol+U single point, 8 runs (58 atoms, 4 k-points, spin-polarised): 21 to 67 s each on 4 vCPUs (AMD EPYC), summing to 5.6 min.", "PBEsol+U search for the lowest filling of the orbitals (58 atoms, 4 k-points, spin-polarised, light settings): 15 min on 16 vCPUs (AMD EPYC).", "Together these used 2776 vCPU-hours."]}}